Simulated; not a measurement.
{"formula": "SrSc(BO3)2", "space_group": "R-3", "property": "relaxed structure and formation energy", "method": {"name": "r²SCAN", "program": "dft", "known_error": "On oxides and halides in our tests, it missed measured formation enthalpies by 0.07 eV per atom and volumes by 1% on average. Its competing phases and elements may have used any of our builds. Put on one zero, their energies agreed within 0.13 meV per atom in nine of ten, but about one magnetic run in fifty ended in another state."}, "notes": ["A learned potential took the relaxation's first steps, and DFT finished it. No distortion of lower symmetry was looked for, except any that an order of spins or orbitals brings, so the crystal may be unstable against one.", "The hull is built from a list of measured and predicted phases of these elements, in the same method. Most of those were relaxed by a learned potential and then loosely by DFT, which in a few left the potential's cell as it was.", "In our tests the cohesive energies of 22 transition metals missed by 0.4 eV per atom on average, and a compound carries its elements' errors in proportion.", "Our list of phases has no other structure of this formula, so none was compared.", "r²SCAN can give a metal moments that are too large, or that the real one lacks, and can choose the wrong order."], "caution": "Some of these results are doubtful; see the notes after them.", "structure": {"cell": {"a": 5.024, "c": 16.76}, "sites": [["Sr", "3a", 0, 0, 0], ["Sc", "3b", 0, 0, 0.5], ["B", "6c", 0, 0, 0.2399], ["O", "18f", 0.0391, 0.4253, 0.9081]], "relaxed_in": "r²SCAN", "before_relaxation": {"source": "a calculated one from the Alexandria database", "space_group": "R-3", "cell": {"a": 5.062, "c": 17.02}, "sites": [["Sr", "3a", 0, 0, 0], ["Sc", "3b", 0, 0, 0.5], ["B", "6c", 0, 0, 0.2395], ["O", "18f", 0.0392, 0.4247, 0.9078]]}}, "values": {"formation_energy_eV_per_atom": -2.911, "energy_above_hull_meV_per_atom": 101, "cohesive_energy_eV_per_atom": 6.44, "band_gap_eV": 0.0, "states_at_fermi_level_per_eV_per_atom": 0.57, "unenhanced_sommerfeld_coefficient_mJ_per_K2_per_mol_of_atoms": 1.35, "density_g_per_cm3": 3.4, "volume_Å3_per_atom": 12.21, "magnetic_order": "ferromagnetic", "kind_of_order_is_decided_in_this_method": false, "net_moment_μB_per_formula_unit": 1.0, "dimensions_of_bonding": 3, "is_polar": false, "nearest_neighbours_Å": {"B–O": 1.37, "Sc–O": 2.1, "Sr–O": 2.56}, "neighbours": {"Sr": "6 O at 2.56 Å [SrO₆ octahedron; 6 more O at 3.36 Å]", "Sc": "6 O at 2.10 Å [ScO₆ octahedron]", "B": "3 O at 1.37 Å", "O": "1 B at 1.37 Å, 1 Sc at 2.10 Å (B–O–Sc 129°) and 1 Sr at 2.56 Å"}, "lowest_mixture_of_other_formulas": [{"formula": "Sr3Sc(BO3)3", "space_group": "R-3", "share_of_atoms": 0.48, "formation_energy_eV_per_atom": -3.181, "structure_is_from": "the Materials Project"}, {"formula": "ScBO3", "space_group": "R-3c", "share_of_atoms": 0.35, "formation_energy_eV_per_atom": -3.273, "structure_is_from": "the Materials Project"}, {"formula": "SrB4O7", "space_group": "Pmn2_1", "share_of_atoms": 0.12, "formation_energy_eV_per_atom": -2.823, "structure_is_from": "the Materials Project"}, {"formula": "O2", "space_group": "C2/m", "share_of_atoms": 0.05, "formation_energy_eV_per_atom": -0.028, "structure_is_from": "the Materials Project"}], "energy_above_that_mixture_meV_per_atom": 101}, "notes_on_the_results": {"notes": ["The states at the Fermi level are averaged over about 0.1 eV. Its bands overlap so little that this average may be what gives it most of them, so they and the Sommerfeld coefficient are only rough.", "Through its 6 O, Sr shares corners with 6 Sc and 6 B. Through its 6 O, Sc shares corners with 6 Sr and 6 B. Through its 3 O, B shares corners with 3 Sr and 3 Sc.", "The formation energy is relative to fcc Sr (ferromagnetic in r²SCAN, unlike the real metal; the moments lower that metal by about 8 meV per Sr atom), hcp Sc (ferromagnetic in r²SCAN, unlike the real metal; the moments lower that metal by about 40 meV per Sc atom), α-rhombohedral B and O₂ molecules.", "The magnetic order is undecided, since a rougher run with opposed spins, which are slight within the atomic spheres, ended near or below parallel spins and wasn't followed up.", "Any gap is under 0.05 eV, as the valence and conduction bands touch or nearly do. The crystal's carriers and moments are those of holes in its anions' p bands. A functional without exact exchange spreads such holes too far, and so can a hybrid on the same symmetric structure. A real crystal would probably trap them, on single anions or in bonds between two, and not be a magnetic metal."]}, "run_times": {"relaxation_and_ground_state": ["The learned potential PET-MAD, first guess at the structure, which DFT may not use (10 atoms): 14 s on 4 vCPUs (AMD EPYC).", "r²SCAN single point, 7 runs (10 atoms): from 7 s (81 k-points, spin-polarised) to 15 s (245 k-points, spin-polarised, light settings) on 4 vCPUs (AMD EPYC), summing to 74 s.", "r²SCAN single point, 5 runs (spin-polarised): from 8 s (20 atoms, 121 k-points, light settings) to 11 s (10 atoms, 245 k-points, light settings) on 16 vCPUs (AMD EPYC), summing to 48 s.", "r²SCAN relaxation (10 atoms, 320 k-points, spin-polarised, 6 steps): 13 s on 16 vCPUs (AMD EPYC).", "r²SCAN single point with band energies, 2 runs (10 atoms, 700 k-points, spin-polarised): 10 s (bands at 9 k-points) and 16 s (bands at 350 k-points) on 16 vCPUs (AMD EPYC).", "Together these used 29 vCPU-minutes."]}}